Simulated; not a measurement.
{"property": "capture of carriers at a defect's level", "host": "4H-SiC", "formula": "SiC", "space_group": "P6_3mc", "defect": "As on a site of Si next to Cl on a site of C", "symbol": "As_Si–Cl_C", "level": "(+2/+1)", "lies_on": "the hexagonal site of Si and the quasi-cubic site of C", "method": "Every value is calculated by DFT, and not measured, in our plane-wave PAW DFT code. Each is under its method's name: the screened hybrid HSE06; DD-r²SCAN, which is r²SCAN with a share of 1/ε∞ = 0.151 of unscreened exact exchange; the middle-range hybrid HISS; or plain r²SCAN, whose gap is too narrow. The cell has 160 sites, on r²SCAN's lattice, with a shifted 2×2×2 k-mesh and smooth cutoffs centred on 390 eV (HSE06, DD-r²SCAN, HISS and r²SCAN). Each charge's start came from a search of many sites, shapes and spins in r²SCAN and HSE06, on an earlier build. HSE06 relaxed those starts. To find two states that a downhill path joins, one charge's structure is then given the other charge and relaxed. Each method relaxed both states at those spins, and followed each along the line through the minima, with closed shells kept unpolarised. Lower electronic states were searched for at both minima's structures, and not at the other points. The points take a looser SCF tolerance than the default, which moved a test's energy by under 0.2 meV. Where the carrier leaves its orbital on the defect, the difference of the two curves is extended as a straight line. Levels have Kumagai and Oba's correction (Phys. Rev. B 89, 195205), and count from that method's own band edges. The ions beyond the cell are added, as a second vibration that a point charge displaces, to the relaxation energies, Huang–Rhys factors, light, barriers and cross-sections. Cross-sections follow Alkauskas, Yan and Van de Walle (Phys. Rev. B 90, 075202), on each method's anharmonic curves. All take HSE06's electron–phonon coupling with the bands within 26 meV of the edge, uncorrected for the cell's charge, and a point charge's Sommerfeld factor at HSE06's harmonic mean mass. That analysis is by our own code. There is no spin–orbit coupling, dispersion term, vibrational entropy or narrowing of the gap by vibrations.", "lab_check": {"result": "This kind missed most of the marks that were set before it was compared with measurements. Only its levels passed. The figures are HSE06's, mostly for Si, Ge and GaN, and no gate oxide or silicon nitride was checked.", "levels": "Passed in HSE06 and DD-r²SCAN, and missed in the other two. 55 of 57 were found, and missed by 0.13 eV on average (10% of the gap), and by up to 0.67. DD-r²SCAN's missed by 0.13, HISS's by 0.18 and r²SCAN's by 0.28. Differences within a host missed by 0.14 eV, which is 90% of their mean size, though those over 0.2 eV had the right sign in 93% of pairs. The only three in oxides (Ga₂O₃ and ZnO) were all about 0.4 eV too shallow (34 to 71% of their depth). HSE06's gaps of GaN and AlN are 8% too narrow, and the other hybrids' 5 to 16% too wide. Oxides' gaps may be further off.", "relaxation_energies": "Missed. 20 were too large by 0.17 eV on average (53% of the measured mean), as an offset and not a factor, and the other hybrids' were larger still. In GaN about 0.07 eV of that comes from how the measured ones are defined. Changes within a host were good to 28%, and those over 0.1 eV had the right sign in 96% of pairs. Ten phonon energies were 37% too low, largely as they leave out the ions beyond the cell.", "light": "Missed. All 16 energies were too low, by 0.45 eV on average (17%; DD-r²SCAN's missed by 12% and HISS's by 11%) and by up to 1.3 in ZnO, though changes over 0.2 eV within a host all had the right sign. Ten widths in GaN were within 11% on average, but their order was unreliable.", "cross_sections": "Missed badly. 30 of 44 got a value. The 16 that release under three times their relaxation energy were off by a median factor of 10, and by up to 10⁵. The other 14 were off by a median factor of about 6,000, and by up to 10¹⁰ or more, nearly all too low, as were all 7 at attractive centres.", "barriers": "Missed. The cross-sections' own had a value for only 11, which missed by 0.02 eV on average, or as much as their size. Of the 16 classical barriers on the curves, 8 were under 0.1 eV, and the rest were 0.12 to 2.3 eV. So a high barrier or a small cross-section here doesn't show that the real capture is slow."}, "known_error": "A random sample, of 69 levels of 25 defects, was repeated in HSE06 in a cell about twice as large, at one k-point. In gaps over 2 eV the levels moved by 0.3% of the gap on average, the relaxation energies by 1.5% of their mean and the barriers by 5% of theirs. In narrower gaps those were 1.3%, 7% and 27%, the last mostly in a few cases. Cross-sections typically moved under twofold, but at worst by over 10⁵ (in Ge). By the later, fuller set of those repeats, about one in nine distances between the minima, and one in seven Huang–Rhys factors, moved by 10% or more. Searching 26 crossings in all coordinates changed their barriers by about 20% of their mean, and lowered 5 by over 0.1 eV. In a small cell, VASP's HSE06 repeated 172 sums of the two relaxation energies to 0.3% of their mean in the wider gaps, and to 0.5% in the narrower. In one more it ended in another electronic state, and was 55% higher. A barrier that rests on an extended curve is rough. Searching 61 defects again, with three times the random moves, found a lower state at 7 of their 183 stable charges (4%).", "definitions": "Q is the mass-weighted distance along the straight line from the higher charge's minimum (x = 0) to the lower's (x = 1). A charge's relaxation energy is its energy at the other's structure above its own minimum. Its phonon energy is from the cell's curvature along Q about that minimum, and its Huang–Rhys factor counts the phonons in its relaxation. A barrier on the curves is the least classical energy at which the two states meet, with the carrier at its band's edge. Tunnelling or a crossing off the line can make a real activation energy far lower, and a repulsive centre's field adds to it. Marcus's is (released − λ)²/4λ, for the mean relaxation energy λ, where the two are within twofold. A capture is inverted if it releases more than the final charge's relaxation energy. Light's energies are vertical ones, between the level and that band's edge. They're given where they lie in the gap and both charges keep the carrier on the defect, and don't show that it glows. A width is at half height, for a Gaussian. It takes one vibration along the line for all those in the cell, and so is narrower than they would give wherever soft and stiff ones both take part. A cross-section is for direct capture by many phonons alone, into one final structure, and is the coefficient over √(3kT/m), with the density-of-states mass. It leaves out capture through excited or hydrogen-like states, other vibrations, Auger capture and light, so a real one can be far larger. The carrier is taken to be in its band, though many oxides trap holes by themselves. A host's atom between the sites, with an empty site beside it, has sometimes just swung aside by about 1 Å, with its bonds whole. A small v is a vacancy.", "notes_with_values_in_HSE06_unless_they_name_another_method": ["Some of these results are doubtful; see the notes after them."], "band_gap_eV": {"HSE06": 3.14, "DD-r²SCAN": 3.5, "HISS": 3.68, "r²SCAN": 2.61}, "level_above_valence_band_eV": {"HSE06": 2.4, "DD-r²SCAN": 2.49, "HISS": 2.76, "r²SCAN": 1.93}, "distance_between_the_minima_u½Å": {"HSE06": 1.56, "DD-r²SCAN": 1.64, "HISS": 1.67, "r²SCAN": 1.55}, "longest_move_of_an_atom_Å": {"HSE06": 0.27, "DD-r²SCAN": 0.28, "HISS": 0.29, "r²SCAN": 0.26}, "part_of_each_relaxation_energy_from_ions_beyond_the_cell_eV": 0.09, "states": [{"charge": 2, "net_spin_μB": 0, "structure_in_HSE06": "One As lies 0.85 Å from a 4-fold site of Si, with 3 C at 1.90 to 1.92 Å and 2 Si at 2.47 Å. One Cl lies on a 4-fold site of C, with 3 Si at 2.23 to 2.28 Å and 1 As at 2.77 Å. Those two atoms are 2.77 Å apart.", "relaxation_energy_eV": {"HSE06": 0.68, "DD-r²SCAN": 0.77, "HISS": 0.82, "r²SCAN": 0.66}, "phonon_energy_meV": {"HSE06": 48, "DD-r²SCAN": 49, "HISS": 50, "r²SCAN": 48}, "Huang_Rhys_factor": {"HSE06": 13.0, "DD-r²SCAN": 15.0, "HISS": 15.0, "r²SCAN": 13.0}}, {"charge": 1, "net_spin_μB": 1, "structure_in_HSE06": "One Cl lies on a 4-fold site of C, with 3 Si at 2.18 to 2.50 Å and 1 As at 2.78 Å. Those two atoms are 2.78 Å apart.", "relaxation_energy_eV": {"HSE06": 0.36, "DD-r²SCAN": 0.48, "HISS": 0.49, "r²SCAN": 0.36}, "phonon_energy_meV": {"HSE06": 40, "DD-r²SCAN": 44, "HISS": 45, "r²SCAN": 40}, "Huang_Rhys_factor": {"HSE06": 7.4, "DD-r²SCAN": 9.7, "HISS": 9.7, "r²SCAN": 7.5}}], "electron_capture": {"reaction": "As_Si–Cl_C(+2) + e⁻ → As_Si–Cl_C(+1)", "centre": "attractive", "energy_released_eV": {"HSE06": 0.74, "DD-r²SCAN": 1.01, "HISS": 0.92, "r²SCAN": 0.68}, "barrier_on_the_curves_eV": {"HSE06": "not found, as the level stops moving", "DD-r²SCAN": "not found, as the level stops moving", "HISS": "not found, as the level stops moving", "r²SCAN": "not found, as the level stops moving"}, "Marcus's_barrier_eV": {"HSE06": 0.02, "DD-r²SCAN": 0.06, "HISS": 0.03, "r²SCAN": 0.01}, "emitted_light_eV": {"HSE06": 0.38, "DD-r²SCAN": 0.53, "HISS": 0.43, "r²SCAN": 0.32}, "its_width_at_0_K_eV": {"HSE06": 0.26, "DD-r²SCAN": 0.27, "HISS": 0.27}, "absorbed_light_that_frees_the_carrier_eV": {"HSE06": 1.43, "DD-r²SCAN": 1.78, "HISS": 1.74, "r²SCAN": 1.34}, "no_cross_section": "The curves give none."}, "hole_capture": {"reaction": "As_Si–Cl_C(+1) + h⁺ → As_Si–Cl_C(+2)", "centre": "repulsive", "energy_released_eV": {"HSE06": 2.4, "DD-r²SCAN": 2.49, "HISS": 2.76, "r²SCAN": 1.93}, "Marcus's_barrier_eV": {"HSE06": 1.69, "DD-r²SCAN": 1.39, "HISS": 1.69, "r²SCAN": 0.97}, "emitted_light_eV": {"HSE06": 1.71, "DD-r²SCAN": 1.72, "HISS": 1.94, "r²SCAN": 1.26}, "its_width_at_0_K_eV": {"HSE06": 0.46, "DD-r²SCAN": 0.47, "HISS": 0.49, "r²SCAN": 0.44}, "absorbed_light_that_frees_the_carrier_eV": {"HSE06": 2.76, "DD-r²SCAN": 2.97, "HISS": 3.25, "r²SCAN": 2.29}, "doubts_on_the_cross_section": "In HSE06 the capture releases over three times its relaxation energy, where one vibration gives far too little, and other routes usually take over.", "direct_multiphonon_cross_section_at_300_K_cm²": {"HSE06": "under 1e-24", "DD-r²SCAN": "under 1e-24", "HISS": "under 1e-24", "r²SCAN": 1.8e-24}, "in_HSE06": {"coupling_eV_per_u½Å": 0.0051, "coupling_taken_at": "As_Si–Cl_C(+2)", "Sommerfeld_factor_at_300_K": 0.0028}}, "agreement_between_methods": {"the_level_lies": {"in the gap's upper half": "HSE06, DD-r²SCAN, HISS and r²SCAN"}, "the_electron's_capture_is": {"inverted": "HSE06, DD-r²SCAN, HISS and r²SCAN"}, "the_hole's_capture_is": {"inverted": "HSE06, DD-r²SCAN, HISS and r²SCAN"}, "range_of_λ_among_the_hybrids_as_percent_of_its_mean": 22}, "atoms_in_HSE06": {"orbital_that_takes_the_carrier": "By Löwdin's projections at x = 0.5 and one k-point, which can make like atoms differ, it has 32% on Si2 (mostly p), and 23% on the half of the atoms that is furthest from the defect.", "bonds_and_near_distances_that_change_most_Å_from_+2_to_+1": ["Si2–Cl1 2.230 → 2.498", "Si6–Si2 2.847 → 2.606", "Si5–Si2 2.852 → 2.614", "Si3–Cl1 2.282 → 2.210", "Si1–Cl1 2.230 → 2.181", "Si4–C4 1.902 → 1.872"], "columns": "atom | place at x = 0, in Å from the defect's middle | move to x = 1, in Å | moments at x = 0 and 1, in μB | Bader charges likewise", "nearest_atoms": ["As1 | 1.13 0.65 0.47 | -0.01 0.00 -0.01 | 0.00 0.01 | 0.74 0.73", "Cl1 | -1.13 -0.65 -0.47 | -0.02 0.00 0.00 | 0.00 0.03 | -0.90 -0.88", "C1 | 0.44 0.25 2.20 | 0.00 0.00 0.00 | 0.00 0.00 | -2.36 -2.36", "C2 | 2.06 -0.72 -0.49 | 0.01 0.01 0.00 | 0.00 0.01 | -2.38 -2.39", "C3 | 0.41 2.14 -0.49 | 0.00 0.00 0.00 | 0.00 0.00 | -2.38 -2.39", "Si1 | -2.93 0.40 0.31 | 0.03 -0.01 -0.02 | 0.00 0.01 | 2.85 2.86", "Si2 | -1.11 -2.74 0.31 | 0.00 -0.26 0.08 | 0.00 0.28 | 2.85 2.44", "Si3 | -1.12 -0.64 -2.75 | 0.00 0.01 0.07 | 0.00 0.01 | 2.86 2.87", "C4 | 0.44 -3.33 -0.43 | 0.04 0.00 -0.03 | 0.00 0.04 | -2.86 -2.92", "Si5 | -2.67 -5.13 0.20 | 0.03 0.02 0.00 | 0.00 0.08 | 2.85 2.83", "Si6 | 0.44 -5.12 0.21 | -0.03 0.02 0.00 | 0.00 0.08 | 2.86 2.83"]}, "curves_in_HSE06": {"columns": "x | Q in u½Å | the cell's energy in eV above its own minimum, of As_Si–Cl_C(+2) | of As_Si–Cl_C(+1). Brackets mark a point that the curve leaves out, as one charge's electrons are changing their state there or before it, and a dash one that wasn't obtained.", "points": ["-1.63 | -2.54 | 2.655 | (2.871)", "-1.26 | -1.98 | 1.444 | (1.713)", "-0.88 | -1.38 | 0.637 | 0.946", "-0.47 | -0.73 | 0.163 | 0.491", "0.00 | 0.00 | 0.000 | 0.271", "0.25 | 0.39 | 0.041 | 0.187", "0.50 | 0.78 | 0.158 | 0.097", "0.75 | 1.17 | 0.343 | 0.027", "1.00 | 1.56 | 0.594 | 0.000", "1.58 | 2.47 | 1.417 | 0.192", "2.00 | 3.13 | 2.218 | 0.629", "2.45 | 3.83 | 3.265 | 1.420", "2.90 | 4.54 | (4.606) | 2.614"]}, "host_crystal": {"primitive_cell_Å": ["3.0779 0.0000 0.0000", "-1.5390 2.6655 0.0000", "0.0000 0.0000 10.0772"], "supercell_matrix": [[0, 4, 0], [2, -1, -1], [-5, -2, 0]], "nearest_image_Å": 12.3, "means_over_directions_in_r²SCAN": {"optical_permittivity": 6.64, "static_permittivity": 10.0, "mean_longitudinal_optical_phonon_meV": 121}, "masses_of_one_band_and_valley_in_HSE06": {"electron": {"density_of_states": 0.35, "harmonic_mean": 0.34}, "hole": {"density_of_states": 1.6, "harmonic_mean": 0.68}}}, "notes_on_the_results": {"notes_with_values_in_HSE06_unless_they_name_another_method": ["This As_Si–Cl_C(+1) lies 0.10 eV above the lowest that was found at that charge, which lies on the hexagonal site of C and the hexagonal site of Si. The level between the two charges' lowest states, which needs a change of site, is at 2.30 eV from the valence band's edge.", "In HSE06, DD-r²SCAN, HISS and r²SCAN the level stops moving along the line before it reaches the conduction band. An excited state, which an extended curve may follow, or other motions could still take it there, so this doesn't show that electrons are captured slowly.", "In HSE06, DD-r²SCAN, HISS and r²SCAN the carrier moves to other atoms on the way to the conduction band, and the curves follow it. Its first orbital might still reach the band."]}, "run_times": ["HSE06 relaxation and search for lower electronic states in our DFT code, 4 runs (160 atoms): 19 to 29 s each on one H100.", "HSE06 in our DFT code: both charges' relaxations, the points of both curves, and the searches for lower electronic states (160 atoms): 158 s on one H100.", "HSE06 relaxation of the perfect supercell, and band edges in the primitive cell, in our DFT code (160 atoms): 12 s on one H200.", "HSE06 electron–phonon couplings with the band edges in our DFT code (160 atoms): 110 s on one H100.", "DD-r²SCAN in our DFT code: both charges' relaxations, the points of both curves, and the searches for lower electronic states (160 atoms): 202 s on one H100.", "DD-r²SCAN relaxation of the perfect supercell, and band edges in the primitive cell, in our DFT code (160 atoms): 15 s on one H100.", "HISS in our DFT code: both charges' relaxations, the points of both curves, and the searches for lower electronic states (160 atoms): 208 s on one H100.", "HISS relaxation of the perfect supercell, and band edges in the primitive cell, in our DFT code (160 atoms): 33 s on one H200.", "r²SCAN in our DFT code: both charges' relaxations, the points of both curves, and the searches for lower electronic states (160 atoms): 1,016 s on 32 vCPUs (AMD EPYC 9755).", "r²SCAN relaxation of the perfect supercell, and band edges in the primitive cell, in our DFT code (160 atoms): 17 s on 32 vCPUs (AMD EPYC)."]}